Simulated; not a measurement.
{"formula": "BaSrRuO4", "space_group": "I4mm", "property": "optical response and colour of a metal", "method": {"name": "r²SCAN", "program": "dft", "known_error": "In our tests on 21 metals, its reflectance near 633 nm missed the measured one by 4 percentage points in the median, but by 19 to 28 in copper, TiN and AuAl₂, and in an earlier test by 38 in VN."}, "notes": ["The spectrum is that of independent particles, without local fields or spin–orbit coupling. The free electrons' damping isn't calculated, but taken as 0.1 eV. The transitions between bands are smeared by 0.1 eV, and their lifetimes, which would smooth peaks and dips, are left out.", "A reflectance is a flat surface's at normal incidence, and the colour is that of its mirror reflection in daylight. They and ε are means over polarisations. The film is free-standing and has that mean ε, and the sunlight is AM1.5G. The sphere is far smaller than the wavelength, and a value for a range is a mean over photon energy.", "These are the figures of the magnetic order that is given, and can change much with that order. The plasma energy and colour can be far off if the moments are false.", "The lowest plasmon is taken as the first energy at which ε₁ rises through zero with an ε₂ under 2, or under 5 if that zero is sharp. The strongest peak of energy loss can lie far higher.", "The remaining notes are on the crystal's structure and ground state.", "Without a U, r²SCAN can turn an insulating oxide or halide with moments into a metal.", "r²SCAN can give a metal moments that are too large, or that the real one lacks, and can choose the wrong order."], "caution": "The crystal's structure or ground state is in some doubt; see the notes after the results.", "structure": {"cell": {"a": 3.945, "c": 13.063}, "sites": [["Ba", "2a", 0, 0, 0], ["Sr", "2a", 0, 0, 0.291], ["Ru", "2a", 0, 0, 0.649], ["O", "2a", 0, 0, 0.4887], ["O", "2a", 0, 0, 0.8041], ["O", "4b", 0, 0.5, 0.1534]], "relaxed_in": "r²SCAN", "starting_structure": "a calculated one, made by putting other elements into a structure from the Materials Project or the Crystallography Open Database and relaxing it with the learned potential PET-OMat"}, "values": {"unscreened_plasma_energy_of_free_electrons_eV": 2.41, "least_unscreened_plasma_energy_over_polarisations_eV": 0.51, "polarisation_of_plasmon_and_onset": "across c", "lowest_plasmon_eV": 1.25, "interband_onset_eV": null, "width_of_clear_window_above_plasmon_eV": 0.8, "reflectance_percent": {"450 nm": 18, "550 nm": 20, "633 nm": 16, "650 nm": 16}, "permittivity_at_633_nm": {"ε1": 5.6, "ε2": 0.53}, "interband_ε2": {"0.5 eV": 0.31, "0.75 eV": 0.09, "1 eV": 0.09, "1.25 eV": 0.06, "1.5 eV": 0.06, "2 eV": 0.58, "3 eV": 2.5, "5 eV": 2.3}, "colour_CIELAB": {"L*": 51, "a*": -6, "b*": 2, "C*": 6}, "sunlight_absorbed_by_an_opaque_piece_percent": 74, "daylight_through_a_10_nm_film_percent": 77, "width_of_hyperbolic_range_eV": 0.89, "absorption_of_a_small_sphere_in_water_um2_per_um3": {"400 to 700 nm": 6.9, "700 to 1350 nm": 12}, "mean_interband_ε2_from_800_to_2500_nm": 0.1}, "ground_state": {"method": "r²SCAN", "program": "dft", "energy_above_hull_meV_per_atom": 19, "magnetic_order": "ferromagnetic", "kind_of_order_is_decided_in_this_method": false}, "notes_on_the_results": {"notes": ["The free electrons' plasma energy is 2.41 eV (2.9 across c and 0.5 along c). The plasmon is given for light polarised across c, where the crystal conducts best. With the transitions between bands, the lowest plasmon lies at 1.25 eV, where that polarisation's ε₁ rises through zero and ε₂, with the free electrons' part, is 0.53. By axis, the lowest plasmons are: 1.25 eV across c and 7.41 eV (a zero at 0.20 eV is too damped) along c.", "Up to 8 eV, the mean ε₂ of the transitions between bands has local peaks of 3.5 at 3.7 eV and 6.5 at 6.4 eV. For light polarised across c, the ε₂ of the transitions between bands is already over 1 at 0.3 eV, the lowest energy that is looked at, so no onset is given. But it falls under 1 higher up. Counting only energies below 5 eV, it stays there longest from 0.39 eV, and that stretch ends at 2.05 eV. It stays under 1 from the plasmon up to 2.05 eV, which is a clear window of 0.80 eV.", "At 633 nm, depending on the polarisation, it reflects 14% across c and 21% along c, a contrast of 6 points by the unrounded values.", "Between 0.5 and 5 eV, a small sphere of it in water absorbs with its most prominent peak at 1.00 eV, where its cross-section for each volume is 73 μm² per μm³ and ε is −3.4 + 0.95i for the polarisation that absorbs most. The sphere's plasmon needs ε₁ near −3.5 and a small ε₂.", "From 0.3 eV, the lowest energy that is looked at, to 1.19 eV the crystal is hyperbolic: ε₁ is negative for one polarisation and positive for another, and in both larger in size than ε₂. The loss matters least at 0.72 eV, where ε is −12 + 2.3i across c and 5.2 + 0.18i along c. Its upper end is set by the negative ε₁, and just beyond it ε is −0.52 + 0.59i across c.", "The remaining notes are on the crystal's structure and ground state.", "The magnetic order is undecided, since the lowest states are too close to rank with confidence.", "The Ru ions lie on a symmetry axis and, by a rough count from the net moment, may have their d level partly filled, and no run started from a Jahn–Teller distortion that alternates from ion to ion. So r²SCAN could have missed a gap that needs such a distortion, or an order of the orbitals or charges.", "The ground state leaves out spin–orbit coupling, which is strong on Ru, and can change or remove the moments, and with them the order and any gap."]}, "run_times": {"this_property": ["r²SCAN single point with independent-particle optics (7 atoms, 1,600 k-points, 79 bands, k·p interpolation between the k-points, spin-polarised): 62 s on 16 vCPUs (AMD EPYC)."]}}